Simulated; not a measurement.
{"formula": "Gd2GeAt2", "space_group": "P-3m1", "property": "electric field gradients and quadrupole couplings", "method": {"name": "r²SCAN+rVV10", "program": "dft", "known_error": "In our tests on 74 crystals, none a known magnet or with a U, 83 quadrupole couplings lay typically 10% from the measured ones, but small ones can be far off, and in four salts with nearly degenerate d orbitals Fe's Mössbauer splittings were mostly 1.6 to 3 times too large."}, "notes": ["The gradients are for atoms at rest. Vzz is the tensor's principal value of largest size. A coupling is the size of eQVzz/h, for the isotope's tabulated quadrupole moment Q (Stone, IAEA, INDC(NDS)-0833, 2021).", "Spin–orbit coupling is left out, which can move the gradients at and beside Gd and At. In our tests it moved some heavy elements' by next to nothing, and Bi's in Bi₂Se₃ by over half.", "We haven't compared a gradient at At with measurement, so the known error doesn't cover it.", "The gradients are those of the magnetic state, whose order, uneven filling of the orbitals or slight distortion can give a site a gradient or an asymmetry that the structure's symmetry forbids. Where it makes a site's atoms differ, the largest is given. An NQR line leaves out the hyperfine field of that order, which would split it.", "The remaining notes are on the crystal's structure and ground state.", "Nearly all the compounds of At from which the hull is built are copies of like elements' compounds, so a missing competing phase is likelier than usual.", "Spin–orbit coupling, left out unless a result names it, is strong in At. In our r²SCAN tests it raised four astatides' formation energies by 0.2 eV per At atom, lowered KAtF₄'s by as much, and narrowed the astatides' gaps by up to 0.9 eV.", "With spin–orbit coupling a gap in r²SCAN+rVV10 is usually too narrow, so it needn't be nearer the real one than the gap without.", "r²SCAN+rVV10 can choose the wrong magnetic order, or give one to a crystal that really has none."], "caution": "The crystal's structure or ground state is in some doubt; see the notes after the results.", "values": {"sites": {"Gd": {"Vzz_1e21_V_per_m2": 0.0}, "Ge": {"Vzz_1e21_V_per_m2": 0.34, "asymmetry": 0.0, "isotope": "73Ge", "quadrupole_coupling_size_MHz": 1.61, "highest_NQR_line_MHz": 0.268}, "At": {"Vzz_1e21_V_per_m2": 9.5, "asymmetry": 0.0}}}, "structure": {"cell": {"a": 4.287, "c": 10.907}, "sites": [["Gd", "2d", "1/3", "2/3", 0.1436], ["Ge", "1a", 0, 0, 0], ["At", "2d", "1/3", "2/3", 0.6614]], "relaxed_in": "r²SCAN+rVV10", "starting_structure": "a guess, made by putting other elements into another crystal's structure, with its cell estimated from like compounds, by learned potentials and a fit to DFT's volumes"}, "ground_state": {"method": "r²SCAN+rVV10", "program": "dft", "energy_above_hull_meV_per_atom": 0, "magnetic_order": "antiferromagnetic"}, "notes_on_the_results": {"notes": ["At Gd, Vzz is under 0.005 in size, and is counted as zero.", "The remaining notes are on the crystal's structure and ground state.", "In r²SCAN+rVV10, a gap as narrow as this crystal's is often half the real one, or less."]}, "run_times": {"this_property": ["r²SCAN+rVV10 single point with electric field gradients (5 atoms, 243 k-points, spin-polarised): 3.9 min on 4 vCPUs (Intel Xeon)."]}}